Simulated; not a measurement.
{"formula": "Lu2GeO5", "space_group": "C2/c", "property": "electronic permittivity and Born charges", "method": {"name": "HSE06 perturbation theory, with the ions held, on the structure from r²SCAN", "program": "dft", "known_error": "In our tests of HSE06 on 19 crystals without moments, the electronic permittivity was typically 2% from the measured one, and at worst 35% too low."}, "notes": ["The indices and the reflectance, at normal incidence, hold well below the gap and above the vibrations, and the polarisability is by Clausius and Mossotti's relation. A single permittivity is a mean over directions, and the single index and the reflectance follow from the mean electronic permittivity. The principal indices are listed lowest first, and the birefringence is their spread.", "Tensors have x along a and y in the plane of a and b, and a Born tensor is that of the atom at its site's listed position, with a row for each direction of the field. An element's sites are numbered in the structure's order.", "The structure's stability wasn't tested in HSE06.", "The remaining notes are on the crystal's structure and ground state.", "The gap in r²SCAN is typically 20 to 30% too narrow, by our tests."], "caution": "The crystal's structure or ground state is in some doubt; see the notes after the results.", "values": {"electronic_permittivity": 3.35, "refractive_index": 1.83, "principal_refractive_indices": [1.818, 1.828, 1.844], "birefringence": 0.026, "reflectance_below_the_gap": 0.086, "electronic_polarisability_Å3_per_formula_unit": 11.3, "electronic_permittivity_tensor": [[3.38, 0, 0.03], [0, 3.31, 0], [0.03, 0, 3.36]], "born_charges_e": [{"site": "Lu1", "mean": 3.66, "tensor": [[3.45, -0.18, -0.08], [-0.12, 3.69, -0.12], [-0.2, 0, 3.84]]}, {"site": "Lu2", "mean": 3.69, "tensor": [[3.82, 0.48, -0.04], [0.44, 3.61, 0.18], [0.19, 0.1, 3.64]]}, {"site": "Ge", "mean": 3.29, "tensor": [[3.47, 0.14, 0.22], [0.08, 3.22, 0.06], [0.13, 0, 3.18]]}, {"site": "O1", "mean": -2.37, "tensor": [[-2.83, 0.24, 0.39], [0.28, -2.01, -0.04], [0.42, 0.06, -2.26]]}, {"site": "O2", "mean": -2.03, "tensor": [[-1.48, -0.34, -0.38], [-0.27, -2.3, 0.33], [-0.43, 0.23, -2.3]]}, {"site": "O3", "mean": -2.12, "tensor": [[-2.05, -0.34, 0.21], [-0.44, -2.5, 0.15], [0.24, 0.16, -1.82]]}, {"site": "O4", "mean": -2.07, "tensor": [[-2.9, 0.24, 0.01], [0.3, -1.37, 0.2], [-0.04, 0.15, -1.95]]}, {"site": "O5", "mean": -2.05, "tensor": [[-1.47, -0.21, -0.32], [-0.24, -2.34, 0.18], [-0.31, 0.29, -2.33]]}]}, "structure": {"cell": {"a": 14.686, "b": 6.734, "c": 10.281, "beta": 121.82}, "sites": [["Lu", "8f", 0.0361, 0.2416, 0.4676], ["Lu", "8f", 0.137, 0.1271, 0.8389], ["Ge", "8f", 0.1857, 0.4035, 0.3081], ["O", "8f", 0.0166, 0.0987, 0.8973], ["O", "8f", 0.0834, 0.4889, 0.1299], ["O", "8f", 0.118, 0.2001, 0.3286], ["O", "8f", 0.1946, 0.1577, 0.6775], ["O", "8f", 0.2054, 0.4227, 0.9459]], "relaxed_in": "r²SCAN", "starting_structure": "a calculated one from the Materials Project"}, "ground_state": {"method": "r²SCAN", "program": "dft", "energy_above_hull_meV_per_atom": 19, "magnetic_order": "none"}, "notes_on_the_results": {"notes": ["The remaining notes are on the crystal's structure and ground state.", "Another structure of this formula, one from the Materials Project in space group P2_1/c, lies 6 meV per atom below the crystal."]}, "run_times": {"this_property": ["HSE06 single point (32 atoms, 12 k-points): 64 s on 16 vCPUs (Intel Xeon).", "HSE06 DFPT permittivity and Born charges with their ground state (32 atoms, 12 k-points, further k-points of its own for the field's response): 6.2 min on 32 vCPUs (Intel Xeon).", "Together these used 3.6 vCPU-hours."]}}